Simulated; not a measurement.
{"formula": "CrNi4Rh", "space_group": "P-1", "property": "magnetic ground state among collinear orders", "method": {"name": "r²SCAN", "program": "dft", "known_error": "On metals of V to Ni other than oxides and halides in our tests, it told rightly whether a magnet has a net moment or is an antiferromagnet in 82 of 96, made strong magnets' net moments 14% too large on average, and gave moments to 13 of 22 that have no magnetic order. Its competing phases and elements may have used any of our builds. Put on one zero, their energies agreed within 0.13 meV per atom in nine of ten, but about one magnetic run in fifty ended in another state."}, "notes": ["The moments are spins alone, and a site's is that within a sphere whose radius is about 0.4 of its atom's shortest bond.", "A label such as Ni1 counts that element's sites, in the structure's order.", "r²SCAN puts the magnetic metals Cr, Fe and Co too low in energy beside many of their compounds, so one that has been made can seem unstable, most of all where that element is among its competing phases.", "Plain r²SCAN's moments in the antiferromagnetic metals that we tested were about right where the measured ones are large, but 1 to 2 μB too high where those are about 2 μB or less. Plain r²SCAN also gives moments, small or large, to many metals that have no magnetic order."], "caution": "Some of these results are doubtful; see the notes after them.", "structure": {"cell": {"a": 4.792, "b": 4.925, "c": 6.705, "alpha": 95.93, "beta": 95.62, "gamma": 116.59}, "sites": [["Cr", "2i", 0.0141, 0.2652, 0.0594], ["Ni", "2i", 0.1506, 0.901, 0.6023], ["Ni", "2i", 0.175, 0.4313, 0.7107], ["Ni", "2i", 0.3178, 0.074, 0.2849], ["Ni", "2i", 0.349, 0.5983, 0.3961], ["Rh", "2i", 0.4827, 0.234, 0.9364]], "relaxed_in": "r²SCAN", "starting_structure": "a calculated one from the Alexandria database"}, "values": {"magnetic_order": "antiferromagnetic", "kind_of_order_is_decided_in_this_method": false, "net_moment_μB_per_formula_unit": 0.0, "site_moments_μB": {"Cr": [2.58, -2.58], "Ni1": [0.72, -0.72], "Ni2": [0.67, -0.67], "Ni3": [0.67, -0.67], "Ni4": [0.72, -0.72], "Rh": [0.18, -0.18]}, "list_of_orders": [{"order": "the ground state's order (spins opposed in all of the Cr–Cr pairs at 2.63 Å, all at 4.33 Å, none at 6.10 Å and all at 6.32 Å)", "energy_meV_per_magnetic_atom": -31}, {"order": "spins opposed in all of the Cr–Cr pairs at 2.63 Å, all at 4.33 Å, all at 6.10 Å and all at 6.32 Å", "energy_meV_per_magnetic_atom": -31}, {"order": "parallel spins", "energy_meV_per_magnetic_atom": 0}, {"order": "spins opposed in all of the Cr–Cr pairs at 2.63 Å, none at 4.33 Å, none at 6.10 Å and none at 6.32 Å", "energy_meV_per_magnetic_atom": 5.4}]}, "ground_state": {"method": "r²SCAN", "program": "dft", "energy_above_hull_meV_per_atom": 100}, "notes_on_the_results": {"notes": ["By their coarse meshes of k-points, the list's energies can be several meV off.", "The magnetic order is undecided, since the lowest states are too close to rank with confidence. One of them has a net moment of 2.5 μB per formula unit, and the values are for another. Spins are parallel out to 2.57 Å, and opposed in all of the Cr–Cr pairs at 2.58 Å and in none of the Ni1–Ni2 pairs at 2.58 Å.", "This is the lowest state found from 18 collinear starts. The list's distances and energies, per Cr or Ni atom, are from rougher runs with fewer k-points, on the structure relaxed from parallel spins. With the two compared states relaxed and with the full k-points, this state lies 35 meV per Cr or Ni atom below parallel spins. The list leaves out further states, from +5.5 up."]}}